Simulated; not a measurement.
{"formula": "GeO2", "space_group": "Pbcn", "property": "band gap under pressure", "method": {"name": "r²SCAN, from cells of slightly less and more volume with the shape and atoms relaxed, at 0 K", "program": "dft", "known_error": "In our tests of r²SCAN on nine mostly stiff crystals without moments, the gap's dE/d ln V was on average 1.0 eV from the measured one and its dE/dP 7 meV per GPa, though a soft crystal's error per GPa can be many times that."}, "notes": ["The remaining notes are on the crystal's structure and ground state.", "The gap in r²SCAN is typically 20 to 30% too narrow, by our tests."], "structure": {"cell": {"a": 4.311, "b": 5.326, "c": 4.771}, "sites": [["Ge", "4c", 0, 0.1578, 0.25], ["O", "8d", 0.2319, 0.1133, 0.5793]], "relaxed_in": "r²SCAN", "starting_structure": "a calculated one from the Materials Project"}, "values": {"gap_slope_with_pressure_meV_per_GPa": 55.0, "gap_slope_with_log_volume_eV": -14.4, "least_direct_gap_slope_with_log_volume_eV": -14.4, "hydrostatic_bulk_modulus_GPa": 262}, "measured": ["Measured: bulk modulus 256 GPa (powder, diamond-anvil X-ray diffraction)."], "ground_state": {"method": "r²SCAN", "program": "dft", "energy_above_hull_meV_per_atom": 36, "band_gap_eV": 2.81, "magnetic_order": "none"}, "notes_on_the_results": {"notes": ["With 2% less and more volume (steps of 0.02 in ln V), and the shape and atoms relaxed, the pressure changes by +5.49 and −4.99 GPa, which is a bulk modulus of 262 GPa. Each 1% of volume changes a by 0.38%, b by 0.35% and c by 0.28%.", "The r²SCAN gap changes by +292 meV when squeezed and by −285 meV when stretched, so dE/d ln V is −14.42 eV and dE/dP is 55.0 meV per GPa.", "The gap stays direct, so the least direct gap has nearly the same slope.", "The remaining notes are on the crystal's structure and ground state.", "The crystal lies 36 meV per atom above another structure of this formula, one from the Materials Project in space group P4_2/mnm."]}, "run_times": {"this_property": ["r²SCAN relaxation in a fixed cell, 6 runs (12 atoms, 360 k-points): from 6 s (3 steps) to 25 s (5 steps) on 16 vCPUs, summing to 69 s.", "r²SCAN single point with band energies, 3 runs (12 atoms, 96 k-points, bands at 55 k-points): 7 to 12 s each on 4 vCPUs, summing to 27 s.", "Together these used 20 vCPU-minutes."]}}